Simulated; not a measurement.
{"step": "Ir(Cp)* + H* → Ir* + CpH*", "abbreviations": {"CpH": "cyclopentadiene, C5H6", "Cp": "cyclopentadienyl, C5H5"}, "face": "IrSi(011)", "about": "Part of a network of reactions for the thermal atomic layer deposition of IrSi on itself. The slab was cut from the crystal at rev-vdW-DF2's lattice (a = 5.556, b = 3.295, c = 6.265 Å), and is 7.4 Å thick, with its lowest 50% of atoms held and Si outermost. In rev-vdW-DF2 it had the lowest surface energy, by only 1 to 3%, of 38 endings of 9 low-index faces that aren't polar, each in its smallest cell, at chemical potentials midway between those of the film's equilibria with its two neighbouring solids. In rev-vdW-DF2's tests of this slab with Cl, CO and an adatom, a finer k-mesh than the energies' moved an energy of adsorption by up to 0.03 eV (1.6%), and more held layers by 0.07 eV (4.1%), where the percentages are of those energies' mean size.", "method": "Plane-wave PAW DFT in our DFT code. rev-vdW-DF2 made the structures and vibrations, from starts that learned potentials proposed, and r²SCAN+rVV10, optB88-vdW and RPBE are single points on those structures. optB88-vdW is close kin to rev-vdW-DF2, so their agreement shows little, and RPBE has no dispersion, so it binds large fragments too weakly. A star marks what is adsorbed. Each fragment is alone in its cell on a clean face, where a film that grows is crowded and rough. Energies are electronic, with no zero-point energy unless they say so. The slab is Ir48Si48, with its lowest 48 atoms held, in a cell of 1.57 nm² by 25 Å, with a dipole correction. Its k-mesh is 2×2 shifted for structures and 2×2 shifted for energies, which are extrapolated from a Gaussian smearing of 0.2 eV. Each energy had a search for lower electronic states. rev-vdW-DF2's also tested for a magnet, and the other methods have spin only where it found one. Wavenumbers are with the slab held still, so by the reduced mass the stretch of a bond to one of its atoms is too low, by up to about half where that atom is much the lighter. Reactants and products are each at their lowest found, and apart, from runs that aren't among those timed here. Atoms count as bonded within 1.22 times the sum of their covalent radii plus 0.1 Å, and hollows of different stacking aren't told apart.", "search": "The learned potential PET-MAD began 64 scans, and refined the lowest. Another learned potential climbed from 32 copies of the lowest tops. DFT tried 2 of the lowest paths, and a lower one may exist. Moves between sites and conformers are taken to be faster than the step. One calculator jumped between all these structures, which is the likely cause of any warning on its trajectory's energy.", "known_errors": ["Against 15 barriers of small molecules on Ru, Rh, Ir and NiAl, derived from measurements (three are those of functionals that match molecular beams, one of them RPBE), the mean absolute error was 0.41 eV (46% of the mean size) in rev-vdW-DF2, 0.50 (55%) in r²SCAN+rVV10, 0.35 (39%) in optB88-vdW and 0.16 (18%) in RPBE. On average rev-vdW-DF2 put the 7 from the gas 0.56 eV (77%) too low, the 5 splittings on the surface 0.29 eV (31%) too low and the 3 recombinations 0.28 eV (22%) too high. In rev-vdW-DF2, 29 differences between them of over 0.2 eV (0.87 on average) were 58% off, and 86% had the right sign. So rev-vdW-DF2 missed our pass mark (0.2 eV and 25%, with differences under 50% off and 85% right in sign). RPBE met it. Trends between faces are barely tested. No measured case had a halogen, a precursor or a large ligand, or was on Mo or a silicide.", "In all 26 whole reactions that were checked against tabulated enthalpies (of metal halides, carbonyls and RuO₄), all four methods put the way from the gaseous precursor to the film too far uphill, by a mean 1.6 to 1.9 eV a molecule (47% to 57% of the mean size). Their spread doesn't show this error, and how it's shared among the steps is unknown.", "A random 162 steps were searched again on PET-MAD alone, about three times as hard and from another seed. In rev-vdW-DF2 its top was over 0.1 eV lower (about 14% of a typical barrier) in 24, and that much higher in 11. Only 10 of the lower ones were converged saddles that lead to the products, and those were at most 0.5 eV lower.", "As a test of the program alone, VASP made r²SCAN+rVV10 single points on the same structures for 1099 steps of smaller fragments without spin. Its barriers differed from our DFT code's by a mean 0.004 eV (0.6% of their mean size), and by at most 0.03."], "outcome": "On the lowest proposed path DFT couldn't converge this step's saddle, so the barrier is only an estimate, which may be too high or too low. The top is no stationary point: DFT relaxed it with its reacting coordinates held where PET-MAD's path was highest, and with springs on any other bond within the adsorbate that was about to part. Its distances from the slab were held too, as a first relaxation slid away from that point or was otherwise unsound. ", "reaction_energy_eV": {"rev-vdW-DF2": 0.91, "r²SCAN+rVV10": 1.26, "optB88-vdW": 0.76, "RPBE": 1.42, "range": "0.66 eV, 61% of their mean size (0.50 eV without RPBE)", "signs": "agree"}, "in_rev-vdW-DF2": {"apart": {"Ir(Cp)*": "Ir to 2 Ir and 2 Si", "H*": "H to 1 Ir", "Ir*": "Ir to 4 Ir and 2 Si", "CpH*": "C to 1 Ir (×2); C to 1 Si (×2)"}, "at_the_top": {"bonds_to_the_slab_Å": {"Ir1–Si(s)": [2.38], "Ir1–Ir(s)": [2.64, 2.69, 2.79, 2.94], "C2–Ir(s)": [2.39], "C6–Si(s)": [1.92]}, "own_bonds_Å": {"C2–C4": 1.52, "C4–C6": 1.53, "C6–C8": 1.49, "C2–C10": 1.46, "C8–C10": 1.39}, "bader_charge_e": -1.32, "bader_charges_e": {"Ir1": -0.7, "C2": -0.1, "C4": 0.05, "C6": -0.56, "C8": -0.1, "C10": -0.08}, "work_function_eV": {"clean": 4.95, "with_it": 4.58}, "d_band_centre_of_the_bonded_atoms_when_clean_eV": -2.12, "largest_move_of_a_slab_atom_Å": 0.39, "wavenumbers_cm-1": "67i 86 98 124 131 136 208 288 353 483 599 630 718 758 781 864 889 903 956 966 989 1006 1034 1116 1170 1228 1254 1309 1394 1433 2864 2959 3004 3035 3037 3050", "structure_Å": "Ir1 0.00 0.00 0.72; C2 2.45 -3.86 1.87; H3 2.53 -4.93 2.07; C4 3.54 -2.92 2.36; H5 3.67 -3.05 3.46; C6 2.88 -1.57 2.06; H7 3.34 -0.66 2.46; C8 1.43 -1.80 2.34; H9 0.73 -1.05 2.75; C10 1.22 -3.16 2.24; H11 0.25 -3.65 2.41; H12 4.52 -3.06 1.88; Si(s) -0.04 0.16 -1.66; Ir(s) 0.65 -2.09 -1.01; Ir(s) 0.18 2.48 -0.85; Ir(s) 2.23 0.58 -0.67; Ir(s) -1.94 -1.12 -0.67; Si(s) -1.82 1.38 0.36; Ir(s) 2.69 -3.97 -0.50; Si(s) 2.91 -1.57 0.13"}}, "run_times": ["a search for a fragment's poses with the learned potential PET-MAD (107 atoms): 253 s on 16 vCPUs (AMD EPYC).", "a search for a step's saddles with the learned potential PET-MAD (108 atoms): 6,214 s on 16 vCPUs (Intel Xeon).", "rev-vdW-DF2 search for a saddle and its ends in our DFT code, with the learned potential PET-MAD choosing the steps (108 atoms): 6,844 s on 16 vCPUs (Intel Xeon).", "rev-vdW-DF2 relaxation of a slab in our DFT code (96 atoms): 55 s on 16 vCPUs (AMD EPYC).", "rev-vdW-DF2 single point on a slab in our DFT code, with a search for lower electronic states, 3 runs (96 to 108 atoms): 29 to 291 s each on 16 vCPUs (AMD EPYC).", "r²SCAN+rVV10 single point on a slab in our DFT code, with a search for lower electronic states, 2 runs (96 to 108 atoms): 116 to 338 s each on 16 vCPUs (AMD EPYC, Intel Xeon).", "optB88-vdW single point on a slab in our DFT code, with a search for lower electronic states, 2 runs (96 to 108 atoms): 31 to 266 s each on 16 vCPUs (AMD EPYC, Intel Xeon).", "RPBE single point on a slab in our DFT code, with a search for lower electronic states, 2 runs (96 to 108 atoms): 21 to 43 s each on 16 vCPUs (AMD EPYC, Intel Xeon).", "searches for saddles and their ends with a learned potential, and not DFT (108 atoms): 29 s on one shared H100.", "rev-vdW-DF2 relaxation of a held top in our DFT code, with the learned potential PET-MAD choosing the steps (108 atoms): 92 s on 16 vCPUs (AMD EPYC).", "rev-vdW-DF2 force constants of an adsorbate by finite differences in our DFT code, 2 runs (108 atoms): 727 to 915 s each on 16 vCPUs (AMD EPYC)."]}